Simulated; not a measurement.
{"formula": "Na4SnO3", "space_group": "Cc", "property": "refractive index and optical absorption", "method": {"name": "r²SCAN by independent particles, moved to HSE06's gap, without excitons, local fields, phonons or spin–orbit coupling", "program": "dft", "known_error": "In our tests on 54 crystals with direct gaps over 1.2 eV, it missed the refractive index measured below the gap by 3% on average, while Abbe numbers were about a quarter too high, and absorption near the edge was often only half the measured."}, "notes": ["The onsets share the error of HSE06's gap. In our tests on 31 oxides and halides of Zn, Cd, Ga, In, Ge, Sn or Sb, HSE06's gap was nearly always narrower than the measured one, by 0.55 eV on average.", "Coordinates of k are in the reciprocal axes of the conventional cell.", "The remaining notes are on the crystal's structure and ground state.", "The gap in r²SCAN is typically 20 to 30% too narrow, by our tests."], "structure": {"cell": {"a": 5.785, "b": 16.627, "c": 5.852, "beta": 110.08}, "sites": [["Na", "4a", 0, 0.0338, 0], ["Na", "4a", 0.017, 0.4565, 0.0328], ["Na", "4a", 0.0184, 0.2467, 0.0049], ["Na", "4a", 0.4681, 0.3591, 0.0601], ["Sn", "4a", 0.0209, 0.3574, 0.5039], ["O", "4a", 0.222, 0.3396, 0.283], ["O", "4a", 0.2541, 0.4343, 0.7408], ["O", "4a", 0.2773, 0.0623, 0.7907]], "relaxed_in": "r²SCAN", "starting_structure": "a calculated one from the Materials Project"}, "values": {"refractive_index_at_long_wavelengths": 1.89, "electronic_permittivity": 3.59, "refractive_index_at_589_nm": 2.04, "refractive_index_at_589_nm_by_polarisation": {"at 35° from a": 2.0, "along b": 2.02, "at 55° from c": 2.1}, "birefringence_at_long_wavelengths": 0.065, "birefringence_at_589_nm": 0.097, "abbe_number": 6.4, "onset_of_direct_absorption_at_1_per_μm_eV": 3.12, "onset_above_band_gap_eV": 0.5, "onset_of_direct_absorption_at_10_per_μm_eV": 3.17, "direct_absorption_at_589_nm_per_μm": 0, "efficiency_of_an_ideal_solar_cell_0.5_μm_thick_by_direct_absorption_percent": 4.2}, "ground_state": {"method": "r²SCAN", "program": "dft", "energy_above_hull_meV_per_atom": 0, "magnetic_order": "none"}, "notes_on_the_results": {"notes": ["Every transition is moved up by 0.49 eV, which makes the least direct gap 2.77 eV, as in HSE06. The band gap in HSE06 is 2.62 eV, and without phonons nothing is absorbed between the two.", "The transition across r²SCAN's least direct gap, at the zone-boundary point k = (0.5, 0.5, −0.5), is weak: its Kane energy 2|p|²/m is 0.03 eV, as a mean over polarisations. The first transition at that point whose mean Kane energy is 1 eV or more lies 0.87 eV higher.", "Direct absorption that is under 1 per μm, but can still matter in a thick piece, begins at the least direct gap of 2.77 eV.", "Some polarisation reaches 1 per μm at 2.85 eV, and at 3.13 eV all of them do, a spread of 0.28 eV. The first polarisation lies along b and the last at 51° from a, 90° apart.", "Up to 10 eV, the mean ε₂, smoothed, has peaks of 5.3 at 3.5 eV, 3.0 at 4.7 eV and 3.5 at 6.3 eV.", "Sunlight (AM1.5G) offers 4.8 mA/cm² above the band gap of 2.62 eV, of which a film 500 nm thick on a mirror, with no reflection at its front, absorbs 2.0 by direct transitions. With only the radiative loss of a perfect absorber with that gap, a film's efficiency would be 4.2%."]}, "run_times": {"this_property": ["HSE06 single point with band energies (16 atoms, 40 k-points, bands at 4 k-points): 1.7 min on 16 vCPUs (Intel Xeon).", "r²SCAN single point with independent-particle optics, 2 runs (16 atoms, 60 k-points): 29 s (1 k-point for the optics, 25 empty bands) and 9.9 min (54 empty bands) on 4 vCPUs (AMD EPYC).", "Together these used 69 vCPU-minutes."]}}